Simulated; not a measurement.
{"formula": "NiTiS2", "space_group": "Pnma", "property": "relaxed structure and formation energy", "method": {"name": "r²SCAN", "program": "dft", "known_error": "On compounds other than oxides and halides in our tests, it missed measured formation enthalpies by 0.06 eV per atom and volumes by 1.6% on average. Its competing phases and elements may have used any of our builds. Put on one zero, their energies agreed within 0.13 meV per atom in nine of ten, but about one magnetic run in fifty ended in another state."}, "notes": ["A learned potential took the relaxation's first steps, and DFT finished it. No distortion of lower symmetry was looked for, except any that an order of spins or orbitals brings, so the crystal may be unstable against one.", "The hull is built from a list of measured and predicted phases of these elements, in the same method. Most of those were relaxed by a learned potential and then loosely by DFT, which in a few left the potential's cell as it was.", "In our tests the cohesive energies of 22 transition metals missed by 0.4 eV per atom on average, and a compound carries its elements' errors in proportion.", "A label such as S1 counts that element's sites, in the structure's order.", "Our list of phases has no other structure of this formula, so none was compared."], "caution": "Some of these results are doubtful; see the notes after them.", "values": {"formation_energy_eV_per_atom": -1.189, "energy_above_hull_meV_per_atom": 0, "cohesive_energy_eV_per_atom": 5.0, "band_gap_eV": 0.0, "states_at_fermi_level_per_eV_per_atom": 0.04, "unenhanced_sommerfeld_coefficient_mJ_per_K2_per_mol_of_atoms": 0.09, "density_g_per_cm3": 4.64, "volume_Å3_per_atom": 15.29, "magnetic_order": "none", "dimensions_of_bonding": 3, "is_polar": false, "nearest_neighbours_Å": {"Ni–S": 2.17, "Ti–S": 2.42}, "neighbours": {"Ni": "4 S (1 at 2.17, 2 at 2.20 and 1 at 2.27 Å), 2 Ni at 2.64 Å and 3 Ti (2 at 2.76 and 1 at 2.94 Å) [NiS₄ tetrahedron, angles 106 to 114°]", "Ti": "6 S at 2.42 to 2.60 Å, 3 Ni (2 at 2.76 and 1 at 2.94 Å) and 2 Ti at 3.42 Å [TiS₆ octahedron, angles 82 to 98°]", "S1": "3 Ni (2 at 2.20 and 1 at 2.27 Å) and 3 Ti (1 at 2.45 and 2 at 2.49 Å)", "S2": "1 Ni at 2.17 Å and 3 Ti (2 at 2.42 and 1 at 2.60 Å)"}, "lowest_mixture_of_other_formulas": [{"formula": "NiTi2S4", "space_group": "Cm", "share_of_atoms": 0.875, "formation_energy_eV_per_atom": -1.343, "structure_is_by_analogy": true}, {"formula": "Ni", "share_of_atoms": 0.125}], "energy_above_that_mixture_meV_per_atom": -14}, "structure": {"cell": {"a": 12.103, "b": 3.533, "c": 5.719}, "sites": [["Ni", "4c", 0.0437, 0.25, 0.144], ["Ti", "4c", 0.3796, 0.25, 0.9768], ["S", "4c", 0.0521, 0.25, 0.7477], ["S", "4c", 0.2137, 0.25, 0.2655]], "relaxed_in": "r²SCAN", "before_relaxation": {"source": "a guess, made by putting other elements into another crystal's structure, and relaxing or resizing it with learned potentials", "space_group": "Pnma", "cell": {"a": 12.134, "b": 3.532, "c": 5.75}, "sites": [["Ni", "4c", 0.0417, 0.25, 0.1399], ["Ti", "4c", 0.3788, 0.25, 0.9693], ["S", "4c", 0.0529, 0.25, 0.7448], ["S", "4c", 0.212, 0.25, 0.2568]]}}, "notes_on_the_results": {"notes": ["The states at the Fermi level are averaged over about 0.1 eV. Its bands overlap so little that this average may be what gives it most of them, so they and the Sommerfeld coefficient are only rough.", "Through its 4 S, Ni shares edges with 2 Ni and 3 Ti, and corners with 2 Ni (Ni–S–Ni 107°) and 6 Ti. Through its 6 S, Ti shares edges with 3 Ni and 4 Ti, and corners with 6 Ni and 4 Ti (Ti–S–Ti 133°).", "The formation energy is relative to ferromagnetic fcc Ni, ω-Ti (lower in r²SCAN than its usual form) and orthorhombic S₈.", "The relaxed crystal is itself among the listed phases, one built by analogy with a form of NiZrS₂.", "No lower state came from starting with parallel or opposed spins.", "It has no gap, as the valence and conduction bands overlap, by at least 0.10 eV.", "Its bands, in r²SCAN, touch or overlap only slightly, and that functional can close a real gap."]}, "run_times": {"relaxation_and_ground_state": ["The learned potential PET-OMat, first guess at the structure, which DFT may not use (16 atoms): 7 s on 4 vCPUs (AMD EPYC).", "r²SCAN single point, 4 runs (16 atoms): from 14 s (216 k-points, light settings) to 17 s (48 k-points, spin-polarised) on 4 vCPUs (AMD EPYC), summing to 61 s.", "r²SCAN single point, 8 runs: from 12 s (16 atoms, 360 k-points) to 37 s (32 atoms, 108 k-points, spin-polarised, light settings) on 16 vCPUs (AMD EPYC), summing to 2.9 min.", "r²SCAN relaxation (16 atoms, 160 k-points, 7 steps): 15 s on 16 vCPUs (AMD EPYC).", "r²SCAN single point with band energies, 3 runs (16 atoms, 216 k-points): from 8 s (bands at 14 k-points) to 31 s (bands at 539 k-points) on 16 vCPUs (AMD EPYC), summing to 52 s.", "Together these used 68 vCPU-minutes."]}}